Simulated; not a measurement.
{"formula": "CeP", "space_group": "Pm-3m", "property": "band gap", "method": {"name": "HSE06, without phonons or spin–orbit coupling", "program": "dft", "known_error": "In our tests HSE06 closed several narrow gaps, of up to 0.3 eV, and an optical one of 0.75 eV. A zero can also be false where the real crystal has a lower symmetry."}, "notes": ["The remaining notes are on the crystal's structure and ground state.", "A real form can lie above another if it is made at high pressure or temperature. DFT can also misrank two forms, as r²SCAN puts rutile above anatase, and hcp Co above bcc.", "r²SCAN leaves the 4f electron of trivalent Ce at the Fermi level, which can make an insulator a metal. A partly filled 4f shell has several states in r²SCAN, and a calculation can end in one that is up to 0.1 eV per atom above the lowest.", "r²SCAN can give a metal moments that are too large, or that the real one lacks, and can choose the wrong order."], "caution": "Some of these results are doubtful; see the notes after them.", "values": {"band_gap_eV": 0.0}, "structure": {"cell": {"a": 3.547}, "sites": [["Ce", "1a", 0, 0, 0], ["P", "1b", 0.5, 0.5, 0.5]], "relaxed_in": "r²SCAN", "starting_structure": "a calculated one from the Materials Project"}, "ground_state": {"method": "r²SCAN", "program": "dft", "energy_above_hull_meV_per_atom": 408, "band_gap_eV": 0.0, "magnetic_order": "antiferromagnetic"}, "notes_on_the_results": {"notes": ["HSE06's state is the lower of two that were found with the d or f orbitals filled differently, by 46 meV per atom.", "The remaining notes are on the crystal's structure and ground state.", "The crystal lies 408 meV per atom above another structure of this formula, a measured one (COD 9008613) in space group Fm-3m.", "In its magnetic order, a distortion strains the crystal by up to 1.9%, which is averaged out in the structure that is given."]}, "run_times": {"this_property": ["HSE06 single point with band energies, 2 runs (4 atoms, 250 k-points, bands at 10 k-points, spin-polarised): 4.2 to 4.6 min each on 16 vCPUs (Intel Xeon).", "PBEsol+U single point, 2 runs (4 atoms, 45 k-points, spin-polarised): 3 to 5 s each on 4 vCPUs (Intel Xeon).", "PBEsol+U search for the lowest filling of the orbitals (4 atoms, 45 k-points, spin-polarised, light settings): 24 s on 4 vCPUs (Intel Xeon).", "Together these used 2.4 vCPU-hours."]}}